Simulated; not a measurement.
{"formula": "Y2Co2In", "space_group": "Immm", "property": "magnetocrystalline anisotropy and orbital moments", "method": {"name": "r²SCAN with spin–orbit coupling, in the projected form, by second variation, summed by tetrahedra", "program": "dft", "known_error": "On 20 ferromagnetic metals in our tests, given their measured structures and orders, it had the measured easy direction for 16 and the anisotropy constant within a factor of two for 10, but another order can reverse its sign. r²SCAN has no unique form for spins that can tilt. On 60 random magnets with small cells, in the DFT code but with smearing, older PAW data and coarser k-meshes, the spin–orbit part in its multicollinear form, which we trust less, differed from the projected form's by a median of 21%, and had the other sign for 6. In the projected form, second variation came within 10% of self-consistent runs for 56 of the 58 of those that had both."}, "notes": ["The anisotropy field is 2K/M, the magnetic hardness is √(K/μ₀M²), and the bound on the energy product is for a coercivity as large as that field.", "The anisotropy is for 0 K, and includes the dipolar energy. We haven't tested the orbital moments against measurements.", "The remaining notes are on the crystal's structure and ground state.", "r²SCAN puts the magnetic metals Cr, Fe and Co too low in energy beside many of their compounds, so one that has been made can seem unstable, most of all where that element is among its competing phases.", "r²SCAN can give a metal moments that are too large, or that the real one lacks, and can choose the wrong order."], "caution": "The crystal's structure or ground state is in some doubt; see the notes after the results.", "structure": {"cell": {"a": 4.278, "b": 5.71, "c": 8.437}, "sites": [["Y", "4i", 0, 0, 0.2953], ["Co", "4g", 0, 0.3072, 0], ["In", "2b", 0, 0.5, 0.5]], "relaxed_in": "r²SCAN", "starting_structure": "a guess, made by putting other elements into another crystal's structure, and relaxing or resizing it with learned potentials"}, "values": {"anisotropy_constant_MJ_per_m3": 0.31, "anisotropy_energy_meV_per_magnetic_atom": 0.1, "easy_axis": "c", "hard_axis": "b", "direction_is_clear_of_the_k_point_error": true, "anisotropy_field_T": 3.5, "magnetic_hardness_parameter": 2.76, "bound_on_the_energy_product_kJ_per_m3": 10, "spin_magnetisation_T": 0.23, "orbital_moments_μB": {"spins along c": {"Y": -0.012, "Co": 0.085, "In": 0.002}, "spins along a": {"Y": -0.009, "Co": 0.071, "In": -0.004}}}, "ground_state": {"method": "r²SCAN", "program": "dft", "energy_above_hull_meV_per_atom": 98, "magnetic_order": "ferromagnetic", "kind_of_order_is_decided_in_this_method": false}, "notes_on_the_results": {"notes": ["Spin–orbit coupling is added to the collinear state by second variation. In r²SCAN the spin moments within atomic spheres are Y −0.23, Co 1.62 μB.", "The easiest direction is c. Spins along a cost 0.101 meV per magnetic atom more, and along b, the hardest, 0.175. The barrier between the first two is K = 0.313 MJ/m³, to within about 0.028 from the k-points and how they are summed.", "In meV per magnetic atom, the energy along a less that along c is made of +0.094 from spin–orbit coupling in second variation with smearing, +0.010 from removing the smearing and −0.003 from the dipolar fields between the atoms (without a sample's shape). Half the change in each element's spin–orbit energy is Y −0.023, Co +0.050, In +0.066. That splits what two elements cause together equally between them, and would add up to the first part if second order were exact.", "Orbital moments are means over a site's atoms, projected on orthogonalised (Löwdin) atomic orbitals, in second variation, and positive where parallel to the atom's spin.", "The dipolar part is summed over the spin density of the run without spin–orbit coupling. It leaves out each atom's field on itself, taking an atom to be all the points that lie nearest to it. With touching spheres as the atoms, it would be −0.007 meV per magnetic atom, in place of −0.003.", "In its projected form, r²SCAN sees the spin density only along the direction that is being tested, so a tilt of the spins away from that direction has no exchange field.", "The finest k-mesh has 3,456 points. The directions' energies are summed on it by tetrahedra, which have no smearing but converge more slowly with the k-mesh. The density, the spin and orbital moments and the elements' shares have a Gaussian smearing of 0.1 eV. The PAW data and the cutoff, of 561 eV, are the defaults of the DFT code.", "The remaining notes are on the crystal's structure and ground state.", "Another structure of this formula, one built by analogy with a form of Y₂Ni₂In, in space group Cmmm, lies 85 meV per atom below the crystal.", "The magnetic order is undecided, since the lowest states are too close to rank with confidence."]}, "run_times": {"this_property": ["r²SCAN single point (5 atoms, 432 k-points, spin-polarised): 22 s on 4 vCPUs (Intel Xeon).", "NumPy and SciPy, dipolar sum over the spin density: 2 s on 4 vCPUs (Intel Xeon).", "r²SCAN single point with force-theorem magnetic anisotropy, continued from the converged state (5 atoms, 432 k-points, 3,456-point k-mesh for the non-self-consistent bands, spin-polarised): 1.9 min on 4 vCPUs (Intel Xeon).", "Together these used 9.2 vCPU-minutes."]}}